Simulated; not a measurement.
{"material": "A free film of anatase (I4₁/amd) TiO2 with (112) faces, 3 layers of cations thick, at its crystal's own lattice, bare", "series": ["A free film of anatase (I4₁/amd) TiO2 with (112) faces, at its crystal's own lattice, bare. What changes is the thickness."], "method": "Plane-wave PAW DFT in VASP 6.6.1, with static nuclei and a 600 eV cutoff, on a neutral periodic film of Ti6O12 with 14 Å of vacuum and a dipole correction. It was cut from the crystal's r²SCAN+rVV10 structure (indexed on a cell of 3.775, 3.775 and 9.530 Å at 90.0°, 90.0° and 90.0°), with a face of 5.338 × 5.462 Å at 90.0°. Energies are on a 2×2 k-mesh that is shifted off Γ. Levels are on a 2×2 one with Γ, which can miss a band's edge, and so are HSE06's energies, as differences from r²SCAN+rVV10's. One-shot HSE06 is HSE06's energy and levels on r²SCAN+rVV10's orbitals, without self-consistency. There is no vibrational energy, substrate or electrode. The learned potential PET-MAD, with an electrostatic term of ours, relaxed 183 arrangements of a face on 1 cut between the layers of cations, with the inside held, and then 10 whole films. With its steps, r²SCAN+rVV10 relaxed 1 structure. No larger cell was searched, and no other phase unless the film fell into it. Every atom was free, with no symmetry. The other functionals' values are single points on that structure and on its crystal's. By our own marks, a film keeps its phase if at most a twentieth of its middle layers' bonds break, as few are new, and as vectors they lie within 0.35 Å of the crystal's on average. A bond that moves by over 1.2 Å counts as broken.", "known_errors": ["r²SCAN+rVV10's bare surface energies, as means over Wulff shapes, against 17 measured on oxides, nearly all by calorimetry on powders: 28% off on average (our mark is 25%), and 7 are too large in size; the changes between them are 79% off (mark 50%), and 37 of 49 go the right way. This missed our marks. The measurements disagree too: monoclinic ZrO2 has 3.45 J/m² by its heat of solution (Radha et al., 2009), and 1.93 by that of adsorbing water (Drazin and Castro, 2015).", "r²SCAN+rVV10's shifts of the outer atoms, against 18 from diffraction on TiO2, Al2O3, MgO and ZnO: 64% off on average (our mark is 40%), and 12 are too large in size; 16 of 18 have the right sign. This missed our marks.", "The crystals' ionisation energies in HSE06, one-shot or self-consistent, against 9 from photoemission on oxides and GaN: 7% off on average (our mark is 10%), and 3 are too large in size; the changes between them are 71% off (mark 50%), and 24 of 27 go the right way. This missed our marks.", "A search with twice the effort, from another seed, found a lower form, by over 0.02 J/m², in 0 of 40 bare films that keep their phase. The largest gain was 0.00 J/m², or 0% of their mean surface energy.", "The records give the forms so found, but a film with no such start may have missed as much.", "In PBEsol, Quantum ESPRESSO's energies for each area differ from VASP's by 1.1% on average, in 82 of our bare films.", "On average over the 83 of our bare TiO2 films that had both, one-shot HSE06 differs from self-consistent HSE06 by 1.2% in the energy for each area, -0.04 eV (-0.4%) in the ionisation energy and +0.40 eV (+10.1%) in the gap.", "All these functionals put the anatase, brookite and α-PbO₂-type crystals under rutile, but calorimetry has the first two 27 and 7 meV per cation over it (Ranade et al., 2002), so comparisons of TiO2's phases are biased against rutile."], "thickness_at_the_crystal's_density_nm": 0.7, "r²SCAN+rVV10_phase": "Of the 24 bonds that its middle has as cut, it has broken 0, and it has made 0 new. As vectors they lie 0.23 Å from the crystal's. The coordination there is 5.9. So it keeps its phase.", "energies": {"about": "The film's energy over that of its crystal, for the area of its two faces, so it's their mean.", "surface_energy_J_per_m2": {"r²SCAN+rVV10": 1.143, "r²SCAN": 0.958, "PBEsol": 0.844, "LDA": 1.055, "one-shot HSE06": 0.826, "HSE06": 0.839, "spread_as_percent_of_the_main_value": 28}, "the_compound's_usual_phase": "rutile (P4₂/mnm)", "the_film's_energy_over_that_phase's_crystal_meV_per_cation": {"r²SCAN+rVV10": 689.1, "r²SCAN": 538.3, "PBEsol": 448.8, "LDA": 604.1, "one-shot HSE06": 410.6, "HSE06": 417.1}, "its_own_crystal's_part_of_that_meV_per_cation": {"r²SCAN+rVV10": -4.3, "r²SCAN": -42.5, "PBEsol": -63.4, "LDA": -35.8, "one-shot HSE06": -90.5, "HSE06": -91.7}}, "r²SCAN+rVV10_stress": {"about": "The film's stress beyond its crystal's, as the mean of its two faces. It's positive where a face would shrink, and x is along the cell's first axis.", "surface_stress_N_per_m": {"xx": -1.35, "yy": -0.13, "xy": 0.0}}, "levels_eV": {"the_top's_vacuum_over_the_bottom's": {"r²SCAN+rVV10": 0.0, "r²SCAN": 0.0, "PBEsol": 0.0, "LDA": 0.0, "HSE06": 0.0}, "about_the_edges": "Against the vacuum beside each face. The film's own edges are its last filled and first empty levels, wherever in the film they lie. The crystal's edges are those of the bulk, placed by the mean potential at the middle layers' cations, so they leave out surface states and confinement.", "the_film's_own_edges": {"r²SCAN+rVV10": {"top": {"ionisation_energy": 8.27, "electron_affinity": 5.17}, "bottom": {"ionisation_energy": 8.27, "electron_affinity": 5.17}, "gap": 3.1}, "one-shot HSE06": {"top": {"ionisation_energy": 8.97, "electron_affinity": 4.33}, "bottom": {"ionisation_energy": 8.97, "electron_affinity": 4.33}, "gap": 4.63}, "HSE06": {"top": {"ionisation_energy": 9.02, "electron_affinity": 4.76}, "bottom": {"ionisation_energy": 9.02, "electron_affinity": 4.76}, "gap": 4.26}}, "the_crystal's_edges": {"r²SCAN+rVV10": {"top": {"ionisation_energy": 8.19, "electron_affinity": 5.65}, "bottom": {"ionisation_energy": 8.19, "electron_affinity": 5.65}, "gap": 2.54}, "one-shot HSE06": {"top": {"ionisation_energy": 8.89, "electron_affinity": 4.83}, "bottom": {"ionisation_energy": 8.89, "electron_affinity": 4.83}, "gap": 4.06}, "HSE06": {"top": {"ionisation_energy": 8.95, "electron_affinity": 5.27}, "bottom": {"ionisation_energy": 8.95, "electron_affinity": 5.27}, "gap": 3.68}}}, "r²SCAN+rVV10_structure": {"about": "Coordinations are Hoppe's effective ones, with their weighted bond lengths. An anion's charge is Bader's, with its hydrogens'. A face's anions are those down to 1.2 Å under its outer layer of cations.", "space_group_within_0.05_A": "P2/c", "its_cut_leaves_two_like_faces": true, "the_crystal": {"coordination": 6.0, "bond_A": 1.945, "bader_charge_e": 2.36, "anions": ["4 O on 3 cations at 1.95 Å, -1.18 e"]}, "layers_of_cations_from_the_top": {"coordination": [4.2, 5.9, 4.2], "bond_A": [1.856, 1.933, 1.856], "bader_charge_e": [2.24, 2.35, 2.24]}, "spacings_between_them_A": [2.264, 2.264], "their_changes_from_the_crystal's_percent": [-2.8, -2.8], "each_face's_anions_and_any_foreign_ones_inside": {"top": ["2 O on 2 cations at 1.84 Å, -1.07 e", "2 O on 3 cations at 1.95 Å, -1.15 e"], "bottom": ["2 O on 2 cations at 1.84 Å, -1.07 e", "2 O on 3 cations at 1.95 Å, -1.15 e"]}, "cell_A": [[5.338, 0.0, 0.0], [0.0, 5.462, 0.0], [0.0, 0.0, 20.5]], "fractional_positions": {"O": "0.2635 0.1036 0.6582; 0.4864 0.6036 0.6582; 0.2353 0.4844 0.5614; 0.5146 0.9844 0.5614; 0.0009 0.8725 0.5504; 0.7490 0.3725 0.5504; 0.7489 0.7602 0.4497; 0.0011 0.2602 0.4497; 0.5148 0.1485 0.4386; 0.2351 0.6485 0.4386; 0.4864 0.5293 0.3418; 0.2636 0.0293 0.3418", "Ti": "0.4551 0.3268 0.6105; 0.2949 0.8268 0.6104; 0.9698 0.5664 0.5000; 0.7802 0.0664 0.5000; 0.4551 0.8061 0.3896; 0.2949 0.3061 0.3896"}}, "run_times": ["a crystal's r²SCAN+rVV10 relaxation in VASP, with steps from PET-MAD, 2 runs (6 atoms): 218 to 370 s each on 8 vCPUs (AMD EPYC, Intel Xeon).", "a search of the faces with the learned potential PET-MAD, 2 runs (18 atoms): 103 to 138 s each on 16 vCPUs (AMD EPYC).", "a film's r²SCAN+rVV10 relaxation in VASP, with steps from PET-MAD (18 atoms): 643 s on 8 vCPUs (AMD EPYC).", "a film's single points in VASP, in r²SCAN+rVV10, r²SCAN, PBEsol and the LDA, with Bader's charges by critic2 (18 atoms): 453 s on 8 vCPUs (Intel Xeon).", "a film's one-shot HSE06 single point in VASP, after one in r²SCAN+rVV10 (18 atoms): 145 s on 16 vCPUs (AMD EPYC).", "a film's HSE06 single point in VASP, after one in r²SCAN+rVV10 (18 atoms): 823 s on 16 vCPUs (AMD EPYC).", "a crystal's single points in VASP, in r²SCAN+rVV10, r²SCAN, PBEsol and the LDA, with Bader's charges by critic2, 3 runs (6 atoms): 137 to 302 s each on 8 vCPUs (AMD EPYC).", "a crystal's one-shot HSE06 single point in VASP, after one in r²SCAN+rVV10, 3 runs (6 atoms): 66 to 351 s each on 8 vCPUs (AMD EPYC, Intel Xeon).", "a crystal's HSE06 single point in VASP, after one in r²SCAN+rVV10, 2 runs (6 atoms): 801 to 1,172 s each on 16 vCPUs (AMD EPYC).", "a crystal's HSE06 single point in VASP, after one in r²SCAN+rVV10 (6 atoms): 2,179 s on 32 vCPUs (AMD EPYC).", "a crystal's r²SCAN+rVV10 relaxation in VASP, with steps from PET-MAD, 2 runs (12 to 24 atoms): 394 to 976 s each on 16 vCPUs (AMD EPYC, Intel Xeon)."]}